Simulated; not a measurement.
{"formula": "FeSn", "space_group": "P6/mmm", "property": "surface energy and work function", "of": {"face": "(1 0 -1 1)", "terminations": ["Sn, with FeSn at 0.54 Å beneath it as cut", "2 Fe, with Sn at 1.07 Å beneath it as cut"]}, "method": {"name": "r²SCAN on a slab", "program": "dft", "known_error": "In our r²SCAN tests on four faces of Fe and Ni, work functions were 0.25 to 1.0 eV too low, and Fe's mean surface energy matched measurement; other magnets' are untested."}, "notes": ["The slab was started in the crystal's magnetic order, and no other was tried at the face.", "The surface stress is rough: in our test on one face of a metal, it went from 0.8 to 1.9 N/m with the mesh and the thickness.", "The moments are sizes, for each element's outermost atoms, however deep those lie. Each is within a sphere whose radius is about 0.4 of its atom's shortest bond, so a change in that bond at the face changes the value by that alone.", "The cut breaks 23.4 Fe–Sn (2.65 to 2.73 Å), 5.8 Fe–Fe (2.65 Å) and 2.9 Sn–Sn (3.07 Å) bonds per nm², for the two new faces together.", "The slab's two sides differ, so its energy and stress are their means, and any pair of numbers is in the order of the terminations.", "The slab is bare and stoichiometric. A learned potential (PET-OMat) chose its cut and starting positions, from which r²SCAN relaxed it, with its middle held. A reconstruction may have been missed, and no other thickness was tried.", "The values leave out spin–orbit coupling.", "The remaining notes are on the crystal's structure and ground state.", "r²SCAN puts the magnetic metals Cr, Fe and Co too low in energy beside many of their compounds, so one that has been made can seem unstable, most of all where that element is among its competing phases. r²SCAN puts grey tin, the reference for Sn, about 0.1 eV per atom too far below white tin, the metal (against the real difference in Mehl et al., arXiv:2010.07168). So a metal's formation energy can be about 0.1 eV too high for each Sn atom, as our fit to measured intermetallics also finds, with a wide scatter. That changes its energy above the hull only where elemental Sn is a competing phase.", "r²SCAN can give a metal moments that are too large, or that the real one lacks, and can choose the wrong order."], "structure": {"cell": {"a": 5.31, "c": 4.515}, "sites": [["Fe", "3f", 0.5, 0, 0], ["Sn", "1a", 0, 0, 0], ["Sn", "2d", "1/3", "2/3", 0.5]], "relaxed_in": "r²SCAN", "starting_structure": "a measured one from the Crystallography Open Database", "slab": {"atoms": 24, "thickness_A": 12.9, "surface_cell": {"a": 5.31, "b": 6.97, "gamma": 67.6}}}, "values": {"mean_surface_energy_J_per_m2": 1.25, "work_function_eV": [4.46, 3.92], "mean_tensile_surface_stress_averaged_over_directions_N_per_m": 1.1, "outer_atoms_move_out_from_slab_middle_A": [{"Sn": 0.12}, {"Fe": -0.16}], "moment_within_spheres_of_topmost_atoms_μB": [{"Fe": 2.61}, {"Fe": 2.92}], "their_moment_within_spheres_in_the_crystal_μB": [{"Fe": 2.6}, {"Fe": 2.6}]}, "measured": ["Measured on FeSn (hexagonal kagome (alternating Fe3Sn and Sn2 layers), P6/mmm): work function 4.1 eV (film, (0001) face, secondary electron cut-off photoemission)."], "ground_state": {"method": "r²SCAN", "program": "dft", "energy_above_hull_meV_per_atom": 69, "magnetic_order": "ferromagnetic"}, "notes_on_the_results": {"notes": ["Another cut of this face gives 1.22 J/m²."]}, "run_times": {"this_property": ["The learned potential PET-OMat, first guess at the structure, which DFT may not use (6 atoms): 8 s on 4 vCPUs (Intel Xeon).", "The learned potential PET-OMat, screening and relaxations of candidate slabs, 3 runs (at most 96 atoms): from 31 s (1 face) to 2.2 min (12 faces) on 16 vCPUs, summing to 3.4 min.", "r²SCAN relaxation in a fixed cell, 6 runs (spin-polarised, cell with vacuum): from 94 s (18 atoms, 49 k-points, 3 steps) to 29 min (48 atoms, 21 k-points, 10 steps) on 16 vCPUs, summing to 67 min.", "r²SCAN single point, 10 runs (spin-polarised): from 69 s (6 atoms, 2,541 k-points) to 17 min (48 atoms, 55 k-points, cell with vacuum) on 16 vCPUs, summing to 54 min.", "r²SCAN single point, 2 runs (6 atoms, spin-polarised): 72 s (1,815 k-points) and 4.4 min (1,980 k-points) on 4 vCPUs (AMD EPYC).", "Together these used 33 vCPU-hours.", "These runs were for 6 cuts of its faces together."]}}